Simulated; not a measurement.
{"formula": "YPu3Te4", "space_group": "Cmmm", "property": "electric field gradients and quadrupole couplings", "method": {"name": "r²SCAN+rVV10", "program": "dft", "known_error": "In our tests on 74 crystals, none a known magnet or with a U, 83 quadrupole couplings lay typically 10% from the measured ones, but small ones can be far off, and in four salts with nearly degenerate d orbitals Fe's Mössbauer splittings were mostly 1.6 to 3 times too large."}, "notes": ["The gradients are for atoms at rest. Vzz is the tensor's principal value of largest size. A site's number counts its element's sites in the structure's order.", "Spin–orbit coupling is left out, which can move the gradients at and beside Pu and Te. In our tests it moved some heavy elements' by next to nothing, and Bi's in Bi₂Se₃ by over half.", "The remaining notes are on the crystal's structure and ground state.", "A partly filled 5f shell has several states in r²SCAN, and a calculation can end in one that is up to 0.1 eV per atom above the lowest, with another gap and another ranking of the magnetic orders. In our tests, r²SCAN's volumes for metals with moments on plutonium ran from 6% too small to 10% too large.", "The ground state's moments on plutonium are the spins alone, without the orbital moments that spin–orbit coupling brings. The real moments on plutonium, and their order, may be quite different, and in many such metals they vanish.", "DFT can miss strong correlation in the 5f bands of plutonium, so the real states at the Fermi level may be quite different.", "r²SCAN+rVV10 can give a metal moments that are too large, or that the real one lacks, and can choose the wrong order."], "caution": "Some of these results are doubtful; see the notes after them.", "values": {"sites": {"Y": {"Vzz_1e21_V_per_m2": -0.59, "asymmetry": 0.6}, "Pu1": {"Vzz_1e21_V_per_m2": null}, "Pu2": {"Vzz_1e21_V_per_m2": null}, "Te1": {"Vzz_1e21_V_per_m2": -3.9, "asymmetry": 0.18, "Vzz_axis": "along b (towards a neighbouring Pu)"}, "Te2": {"Vzz_1e21_V_per_m2": 3.8, "asymmetry": 0.3, "Vzz_axis": "along b (along its bonds to Pu and Y)"}}}, "structure": {"cell": {"a": 8.936, "b": 12.524, "c": 4.385}, "sites": [["Y", "2a", 0, 0, 0], ["Pu", "2b", 0.5, 0, 0], ["Pu", "4f", 0.25, 0.25, 0.5], ["Te", "4h", 0.2445, 0, 0.5], ["Te", "4i", 0, 0.2471, 0]], "relaxed_in": "r²SCAN+rVV10", "starting_structure": "a calculated one from the Alexandria database"}, "ground_state": {"method": "r²SCAN+rVV10", "program": "dft", "energy_above_hull_meV_per_atom": 0, "magnetic_order": "ferrimagnetic", "kind_of_order_is_decided_in_this_method": false}, "notes_on_the_results": {"notes": ["In 10²¹ V/m², Vzz comes out as −6.52 (asymmetry 0.25) at Pu1 and −7.35 (asymmetry 0.09) at Pu2. That isn't given as a value, since the f shell may be partly filled, and this calculation can't be relied on for which of its orbitals are filled.", "By Löwdin's projections, Te1's p orbital along the axis of Vzz holds 1.46 electrons, and the two across it 1.46 each on average; Te2's p orbital along the axis of Vzz holds 1.44 electrons, and the two across it 1.43 each on average. These counts move charge from anions to cations, so they compare only between sites with like neighbours, and to about 0.03 electron. In our tests an imbalance of under 0.2 electron followed the gradient poorly.", "At Y, a coarser mesh of k-points may change the gradient by up to a quarter, or by 0.04 × 10²¹ V/m² where it is small.", "The gradients are those of the magnetic state, whose order, uneven filling of the orbitals or slight distortion can give a site a gradient or an asymmetry that the structure's symmetry forbids. Where it makes a site's atoms differ, the largest is given. Vzz runs from −7.35 to −6.63 at Pu2.", "The remaining notes are on the crystal's structure and ground state.", "The magnetic order is undecided, since the lowest states are too close to rank with confidence.", "In its magnetic order, a distortion strains the crystal by up to 1.0%, which is averaged out in the structure that is given."]}, "run_times": {"this_property": ["r²SCAN+rVV10 single point with electric field gradients, 2 runs (8 atoms, spin-polarised): 1.8 min (784 k-points) and 2.9 min (1,620 k-points) on 16 vCPUs (AMD EPYC).", "r²SCAN+rVV10 single point (8 atoms, 384 k-points, spin-polarised): 72 s on 16 vCPUs (AMD EPYC).", "Together these used 94 vCPU-minutes."]}}